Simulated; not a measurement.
{"formula": "Ca3Fe4Mo6O24", "space_group": "P-1", "property": "refractive index and optical absorption", "method": {"name": "r²SCAN+U by independent particles, moved to HSE06's gap, without excitons, local fields, phonons or spin–orbit coupling", "program": "dft", "known_error": "We have no test on magnets, and in our tests on 54 other crystals with direct gaps over 1.2 eV, it missed the refractive index measured below the gap by 3% on average."}, "notes": ["In a magnet one shift for all transitions is crude, and those within an ion's own shell, which colour many such crystals, are missing.", "The onsets share the error of HSE06's gap. In our tests on 44 magnetic insulators of 3d metals, HSE06 missed the measured gap, mostly an edge of absorption, by 0.7 eV on average, and was usually too wide.", "Coordinates of k are in the reciprocal axes of the conventional cell.", "The remaining notes are on the crystal's structure and ground state.", "The gap in r²SCAN+U may be too narrow, but a U on Mo or W can also open a gap in a crystal that is really a metal.", "r²SCAN+U can choose the wrong magnetic order, or give one to a crystal that really has none."], "caution": "Some of these results are doubtful; see the notes after them.", "values": {"refractive_index_at_long_wavelengths": 2.09, "electronic_permittivity": 4.38, "refractive_index_at_589_nm": 2.2, "refractive_index_at_589_nm_by_polarisation": {"at 45° from b": 2.01, "at 50° from a": 2.25, "at 49° from b": 2.33}, "birefringence_at_long_wavelengths": 0.087, "birefringence_at_589_nm": 0.314, "abbe_number": null, "onset_of_direct_absorption_at_1_per_μm_eV": 1.88, "onset_above_band_gap_eV": 0.21, "onset_of_direct_absorption_at_10_per_μm_eV": 4.18, "direct_absorption_at_589_nm_per_μm": 5.2, "efficiency_of_an_ideal_solar_cell_0.5_μm_thick_by_direct_absorption_percent": 22.5}, "structure": {"cell": {"a": 7.122, "b": 8.558, "c": 10.458, "alpha": 105.37, "beta": 105.18, "gamma": 106.98}, "sites": [["Ca", "1a", 0, 0, 0], ["Ca", "2i", 0.3322, 0.82, 0.3056], ["Fe", "2i", 0.0268, 0.6989, 0.5067], ["Fe", "2i", 0.3896, 0.4641, 0.1048], ["Mo", "2i", 0.1077, 0.594, 0.8264], ["Mo", "2i", 0.1733, 0.1549, 0.7619], ["Mo", "2i", 0.3739, 0.236, 0.363], ["O", "2i", -0.0029, 0.2552, 0.6717], ["O", "2i", 0.0875, 0.5762, 0.6473], ["O", "2i", 0.1383, 0.5231, 0.1643], ["O", "2i", 0.1585, 0.813, 0.919], ["O", "2i", 0.1364, 0.9489, 0.6442], ["O", "2i", 0.2149, 0.2196, 0.9536], ["O", "2i", 0.1769, 0.0208, 0.2416], ["O", "2i", 0.2707, 0.3497, 0.4711], ["O", "2i", 0.3178, 0.5467, 0.9204], ["O", "2i", 0.4245, 0.8168, 0.535], ["O", "2i", 0.4471, 0.3454, 0.2549], ["O", "2i", 0.4451, 0.2823, 0.7729]], "relaxed_in": "r²SCAN+U (U = 2.5 eV on Fe and 2.7 eV on Mo)", "starting_structure": "a calculated one from the Materials Project"}, "ground_state": {"method": "r²SCAN+U", "program": "dft", "energy_above_hull_meV_per_atom": 121, "magnetic_order": "ferrimagnetic", "kind_of_order_is_decided_in_this_method": false}, "notes_on_the_results": {"notes": ["Every transition is moved up by 0.36 eV, which makes the least direct gap 1.75 eV, as in HSE06. The band gap in HSE06 is 1.67 eV, and without phonons nothing is absorbed between the two.", "The transition across r²SCAN+U's least direct gap, at the zone-boundary point k = (0.5, 0, 0), is forbidden or nearly so: its Kane energy 2|p|²/m is under 0.01 eV. No transition at that point up to 3.0 eV higher has a mean Kane energy of 1 eV.", "Some polarisation reaches 1 per μm at 1.81 eV, and at 2.08 eV all of them do, a spread of 0.27 eV. The first polarisation lies at 44° from a and the last at 39° from a, 83° apart.", "Up to 9 eV, the mean ε₂, smoothed by 0.1 eV, has peaks of 0.89 at 2.1 eV, 1.0 at 3.7 eV and 4.9 at 5.8 eV.", "Light of 589 nm lies above the direct gap, so the index there is the real part of a complex one, which we haven't tested and which can change fast with the wavelength. The mean index doesn't rise from 656 nm to 486, where it is 2.32 and 2.16, so it has no Abbe number.", "Sunlight (AM1.5G) offers 23.3 mA/cm² above the band gap of 1.67 eV, of which a film 500 nm thick on a mirror, with no reflection at its front, absorbs 17.9 by direct transitions. With only the radiative loss of a perfect absorber with that gap, a film's efficiency would be 22.5%.", "HSE06 can hold up moments and open a false gap in a compound of a 4d or 5d metal that is really a metal, as many ruthenates and molybdates are.", "The remaining notes are on the crystal's structure and ground state.", "The crystal's relaxation moved far from the starting structure.", "Started from a learned potential's guess instead, DFT relaxes the crystal into another form, with space group P-1 and 14.98 Å³ per atom, which is 3 meV per atom lower.", "The magnetic order is undecided, since the lowest states are too close to rank with confidence.", "The gap depends on the order: in r²SCAN+U and on the same k-points, another state, with opposed spins and no net moment, has a gap that is 0.06 eV wider."]}, "run_times": {"this_property": ["HSE06 single point with band energies, 2 runs (37 atoms, 18 k-points, bands at 8 k-points, spin-polarised): 2.4 to 4.1 min each on 32 vCPUs (Intel Xeon).", "PBEsol+U single point, 2 runs (37 atoms, 6 k-points, spin-polarised): 29 to 30 s each on 4 vCPUs (Intel Xeon).", "PBEsol+U search for the lowest filling of the orbitals (37 atoms, 6 k-points, spin-polarised, light settings): 5.5 min on 4 vCPUs (Intel Xeon).", "r²SCAN+U single point with independent-particle optics (37 atoms, 96 k-points, 348 bands, k·p interpolation between the k-points, spin-polarised): 7.9 min on 16 vCPUs (Intel Xeon).", "r²SCAN+U single point with independent-particle optics (37 atoms, 96 k-points, 1 k-point for the optics, 113 empty bands, spin-polarised): 12 min on 16 vCPUs (Intel Xeon).", "Together these used 9.2 vCPU-hours."]}}